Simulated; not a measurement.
{"formula": "MnFeGe", "space_group": "P-3m1", "property": "vacancy", "of": {"defect": "Mn vacancy", "site": ["Mn", "1b", 0, 0, 0.5], "charge": 0}, "method": {"name": "r²SCAN supercell, relaxed in a fixed cell", "program": "dft", "known_error": "In 25 pure metals the vacancy's energy was 0.3 eV from the measured one on average and up to 1.1 eV off; no alloy or metallic compound was checked, and of magnetic compounds only two oxides, whose O vacancies were 0.3 and 0.9 eV too high."}, "notes": ["It is in a ferrimagnetic supercell of 72 atoms that repeats every 9.8 Å.", "In the compound the chemical potential of Mn is at most its element's, and wherever it is lower, the vacancy costs less by as much.", "An element's sites are numbered in the order in which the structure lists them.", "The remaining notes are on the crystal's structure and ground state.", "r²SCAN puts the magnetic metals Cr, Fe and Co too low in energy beside many of their compounds, so one that has been made can seem unstable, most of all where that element is among its competing phases.", "r²SCAN can give a metal moments that are too large, or that the real one lacks, and can choose the wrong order.", "r²SCAN's large moments on Mn made several metals' volumes over 5% too large in our tests."], "caution": "The crystal's structure or ground state is in some doubt; see the notes after the results.", "values": {"formation_energy_with_its_atom_put_in_its_element_eV": 0.66, "the_same_with_no_atom_moved_eV": 0.84, "element_as": "antiferromagnetic δ-Mn (space group Im-3m, lower in r²SCAN than its usual form)", "change_of_net_moment_muB": 4.5}, "structure": {"cell": {"a": 4.132, "c": 5.325}, "sites": [["Mn", "1a", 0, 0, 0], ["Mn", "1b", 0, 0, 0.5], ["Fe", "2d", "1/3", "2/3", 0.2014], ["Ge", "2d", "1/3", "2/3", 0.7387]], "relaxed_in": "r²SCAN", "starting_structure": "a calculated one from the Open Quantum Materials Database"}, "ground_state": {"method": "r²SCAN", "program": "dft", "energy_above_hull_meV_per_atom": 97, "magnetic_order": "ferrimagnetic"}, "notes_on_the_results": {"notes": ["Of the sites that DFT relaxed, the cheapest is Mn2.", "Relaxing moves the nearest atoms: 2 Mn by 0.13 Å inwards on average; 6 Ge by 0.08 Å inwards on average; 6 Fe by 0.01 Å inwards on average.", "A learned potential (PET-OMat) finds the crystal itself ready to distort, which may be its own error, so DFT started from the undistorted crystal. Other minima weren't looked for, and one may be lower. Also relaxed: Mn1, 0.92 eV higher (its largest move is Fe's 0.08 Å). That comparison is only on the relaxation's coarser k-points.", "The remaining notes are on the crystal's structure and ground state.", "The crystal's relaxation began in space group P6_3/mmc with 6 atoms in the primitive cell, and didn't keep that symmetry.", "The crystal lies 97 meV per atom above another structure of this formula, one built by analogy with a form of MnNiGe, in space group Pnma.", "Against the structure on which the magnetic orders were first compared, the lowest one's relaxation strains the crystal by up to 1.3% and shifts atoms by up to 0.26 Å."]}, "run_times": {"this_property": ["The learned potential PET-OMat, relaxations of a supercell with a vacancy (71 atoms, 2 defect positions): 97 s on 16 vCPUs (AMD EPYC).", "r²SCAN relaxation in a fixed cell, 3 runs (3×3×3 k-mesh, spin-polarised): from 94 s (72 atoms, 5 steps) to 2.2 min (71 atoms, 7 steps) on 16 vCPUs (AMD EPYC), summing to 5.6 min.", "r²SCAN single point, 3 runs (spin-polarised): from 42 s (6 atoms, 1,920 k-points) to 4.3 min (71 atoms, 160 k-points) on 16 vCPUs (AMD EPYC), summing to 6.1 min.", "r²SCAN single point (6 atoms, 324 k-points, spin-polarised): 13 s on 4 vCPUs (AMD EPYC).", "Together these used 3.6 vCPU-hours.", "Its runs, timed or not, include those on the perfect crystal, but not any shared ones behind its element's energy."]}}